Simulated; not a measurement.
{"formula": "Cu2HfIn", "space_group": "Fm-3m", "property": "electron–phonon coupling and superconductivity", "method": {"name": "Harmonic phonons and their coupling to the electrons by linear response in r²SCAN, without spin–orbit coupling, and then the isotropic Eliashberg equations, with an assumed μ* of 0.13, the conventional value (arXiv:cond-mat/9604124), which we take at the phonons' root mean square energy", "program": "dft", "known_error": "In our tests on 39 superconductors it gave 0.3 to 5.5 times the measured transition temperature, and typically 1.3 times, on 20 its λ was typically 1.5 times the value inferred from experiment, and a few metals that hardly superconduct, or don't, got transitions of up to 12 K."}, "notes": ["The mesh of phonons stands for a supercell 13 Å wide. The electrons' smearing of 0.4 eV, with which the phonons were calculated, can hide a weak charge-density wave. For the sums over the Fermi surface, the phonons and their coupling were interpolated onto a much denser mesh.", "A transition temperature of zero means that none was found down to 0.1 K."], "caution": "Some of these results are doubtful; see the notes after them.", "structure": {"cell": {"a": 6.349}, "sites": [["Cu", "8c", 0.25, 0.25, 0.25], ["Hf", "4a", 0, 0, 0], ["In", "4b", 0.5, 0.5, 0.5]], "relaxed_in": "r²SCAN", "starting_structure": "a calculated one from the Materials Project"}, "values": {"electron_phonon_coupling_lambda": 0.3, "lambda_by_the_element_that_moves": {"Cu": 0.13, "Hf": 0.1, "In": 0.07}, "three_lowest_branches_share_of_lambda_percent": 52, "most_strongly_coupled_share_of_the_zone_that_gives_half_of_lambda_percent": 40, "superconducting_temperature_K": 0.0, "superconducting_temperature_at_other_mu_star_K": {"0.10": 0, "0.16": 0}, "superconducting_temperature_anisotropic_K": 0.0, "sommerfeld_coefficient_with_phonon_enhancement_mJ_per_K2_per_mol_of_formula_units": 3.7, "states_of_both_spins_at_fermi_level_per_eV_per_atom": 0.3, "plasma_energy_eV": 5.6, "root_mean_square_fermi_speed_1e6_m_per_s": 0.8, "coupling_weighted_logarithmic_mean_phonon_energy_meV": 12, "coupling_weighted_root_mean_square_phonon_energy_meV": 14, "lambda_times_mean_square_phonon_energy_meV2": 56, "phonon_energy_below_which_half_of_lambda_lies_meV": 11, "highest_phonon_energy_meV": 24}, "ground_state": {"method": "r²SCAN", "program": "dft", "energy_above_hull_meV_per_atom": 0, "magnetic_order": "none"}, "notes_on_the_results": {"notes": ["With an eighth of the points on the mesh for the Fermi surface, λ comes out 1% higher. The full mesh's density of states is within 3% of the converged one. The phonons' own mesh wasn't refined. The phonons were calculated directly at none of the wavevectors that would double the primitive cell, so an instability there could be missed."]}, "run_times": {"this_property": ["r²SCAN single point (4 atoms, 5×5×5 k-mesh): 4 s on 4 vCPUs (Intel Xeon 6975P-C).", "r²SCAN relaxation, 2 runs (4 atoms): 4 s (9×9×9 k-mesh, 3 steps) and 11 s (15×15×15 k-mesh, 2 steps) on 4 vCPUs.", "r²SCAN DFPT electron–phonon coupling with its ground state, Boltzmann resistivity and Eliashberg equations (4 atoms, 9×9×9 k-mesh, 3×3×3 q-mesh, 22×22×22 fine k- and q-mesh): 11 min on 16 vCPUs (AMD EPYC).", "Together these used 2.9 vCPU-hours."]}}